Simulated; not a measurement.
{"property": "binding of a point defect to a dislocation", "host": "AlSb", "host_structure": "zinc-blende", "dislocation": "90° Shockley partial", "burgers_vector": "1/6⟨112⟩, 2.52 Å long", "line": "⟨110⟩", "glide_plane": "{111}", "core": "Sb core", "form": "glide set, with the double-period reconstruction", "defect": "interstitial Ni", "series": ["Interstitials at the 90° Shockley partial (Sb core; double period) in AlSb, by defect", "Interstitial Ni at the dislocations of AlSb, by dislocation"], "definition": "The defect's energy in the perfect crystal less that at its best place found at the core, each over the same cell without it, so that a positive value means attraction. The defect is defined by the atoms added and removed, and may take any shape. The main value has the Fermi level 40% of the way up each method's own gap, which is about as near to the middle as the clean cores stay neutral in both r²SCAN and HSE06, and on each side the charge that HSE06 makes stable there, among those found. The cores' own bands keep their filling.", "cell": "A periodic cell of 576 atoms, 17.5 Å long along the line, has two straight dislocations of opposite sign, joined by a ribbon of intrinsic stacking fault. Each lies 21 Å from the nearest other, and the cell was strained to cancel its mean stress, except along the line. The two cores are chemically unlike, and can carry opposite charges, which shifts each one's electrostatic potential. One dislocation takes the defect.", "method": "Plane-wave PAW DFT in our DFT code, at 0 K, with no vibrations or spin–orbit coupling. Every run has a cutoff of 330 eV (the middle of its fade, and below the program's default for many elements), with our DFT code's larger frozen core for Sb, and Gaussian smearing of 0.01 eV. r²SCAN relaxed the structures, at its own lattice. The values in HSE06 and a dielectric-dependent r²SCAN hybrid (9.7% exact exchange, which is 1/ε∞ in r²SCAN) are single points on those. Each supercell's energy follows our DFT code's search for lower electronic states, magnetic ones included. The reference is a perfect supercell of 576 atoms with the same length along the line. Forces are under 0.02 eV/Å, at the k-point (¼, ¼, ¼). Charged cells have Kumagai and Oba's correction, with r²SCAN's static permittivity (a mean of 11.6), and the two cells are aligned by the potential at the atoms farthest from the cores. A charge counts only where our own test finds its carriers bound to the defect, and not spread through the cell or along a core. A carrier that only a hybrid's own relaxation would trap is missed.", "search": "At the core the learned potential PET-OMat made 96 relaxations, from unlike hollows and other places and from random leaps. At each charge of the main search another learned potential relaxed 76 starts. In 192 more in all, the interstitial had changed places with a near atom. DFT relaxed 36 structures: the lowest of those, and at other charges its own lowest and some with a bond opened, and some for their likeness to the crystal's best. The perfect crystal was searched likewise, with 17 in DFT.", "known_errors": "This kind of calculation missed its small check against measurements. In Si, r²SCAN binds neutral O 44% and neutral B 90% more strongly than measured, and neutral Au 53% more weakly, though measurements average over sites. A weaker check of sites, mostly against images of nitride alloys, passed with 9 of 10: in eight cases in GaN, AlN and diamond (four from one experiment) r²SCAN puts the solute on the observed side of the core, as its size alone would, and in GaN it picks the dislocation that gathers more Al, but not the one that gathers more Mg. Binding energies in other hosts, and the charge levels, are unchecked. In 15 repeats, a cell with 1.8 times the atoms changed r²SCAN's binding by 0.025 eV (3%) on average, and by up to 0.08 eV (20%) for a charged dopant in GaAs. In 5, a longer line changed it by 0.016 eV (1%) on average. In 29 random cases, two searches from different seeds, one twice as wide and neither with exchanges of atoms, gave main values within 0.05 eV in 25. For a vacancy and an interstitial in SiC they differed by 0.6 and 0.7 eV (19 and 66%). In 6 cases the energy at some charge differed by over 0.1 eV, so the other charges and the levels are less sure. On 67 bindings in 14 semiconductors, r²SCAN in VASP differed by 0.024 eV (2%) on average, and at most by 0.18 eV (43%), for Cu in InP. That leaves out five in which VASP ended in another spin state, and those in which it gave no value. In 58 tests of r²SCAN, PBEsol and RPBE on small cells, these settings gave forces within 0.5% of those at 600 eV with the default cores.", "doubts": ["A charged defect's binding here includes the electrostatic potential of a charged line, which depends on the distance to the other core, and in a real crystal on its screening."], "charge": {"at_the_core": -2, "in_the_perfect_crystal": 0}, "binding_energy_eV": {"r²SCAN": 0.86, "HSE06": 0.55, "dielectric-dependent r²SCAN hybrid": 0.72}, "agreement": "All find attraction. They span 0.31 eV, or 44% of their mean size.", "by_charge": {"+2": {"r²SCAN at the core": "changes the other dislocation's bonds, probably by passing carriers to it", "r²SCAN in the perfect crystal": "leaves holes in a band"}, "+1": {"r²SCAN at the core": "leaves holes in a band", "r²SCAN in the perfect crystal": "3 Sb + 3 Al at 2.54–2.62 Å, 1.0 μB"}, "0": {"r²SCAN at the core": "2 Al + 3 Sb at 2.32–2.62 Å, 0.0 μB", "r²SCAN in the perfect crystal": "3 Al + 3 Sb at 2.51–2.61 Å, 0.0 μB", "binding_eV": {"r²SCAN": 0.54, "HSE06": 0.52}}, "−1": {"r²SCAN at the core": "2 Al + 4 Sb at 2.38–2.83 Å, 1.0 μB", "r²SCAN in the perfect crystal": "4 Al + 3 Sb at 2.39–2.66 Å, 1.0 μB", "binding_eV": {"r²SCAN": 1.58}}, "−2": {"r²SCAN at the core": "1 Al + 3 Sb at 2.21–2.46 Å, 0.0 μB", "r²SCAN in the perfect crystal": "4 Al + 3 Sb at 2.30–2.68 Å, 0.0 μB", "binding_eV": {"r²SCAN": 2.23, "HSE06": 2.32}}, "−3": {"r²SCAN at the core": "1 Al + 3 Sb at 2.22–2.45 Å, 1.0 μB, but not stable while the clean core is neutral, so the core itself may hold these carriers", "r²SCAN in the perfect crystal": "not calculated"}}, "charge_levels": {"about": "Transitions between the charges that count, in eV above the perfect crystal's valence edge, so with no shallow, hydrogen-like ones. HSE06 has only the charges that r²SCAN makes stable, or nearly so, in or near its gap, at the core or in the crystal. The core's are given only within the window in which the clean core stays neutral, as judged by the clean array's bands and by opening a bond to trap two carriers. Here it's narrowed by a deeper trap, which separate runs found by relaxing a guest's charged form without the guest.", "r²SCAN": {"crystal's_gap": 1.52, "in_the_perfect_crystal": {"+1/0": 0.06, "0/−2": 1.3}, "window": [0.31, 0.63], "at_the_core": {"0/−2": 0.45}, "binding_eV_with_the_Fermi_level_at_the_window's_ends": [0.54, 0.9]}, "HSE06": {"crystal's_gap": 1.79, "in_the_perfect_crystal": {"+1/0": 0.45, "0/−2": 1.6}, "window": [0.31, 0.85], "at_the_core": {"0/−2": 0.7}, "binding_eV_with_the_Fermi_level_at_the_window's_ends": [0.37, 0.81]}}, "by_place": {"about": "r²SCAN's binding at each unlike place that it relaxed, with the charge 0 there and in the perfect crystal. It leaves out 4 where the defect didn't hold that charge or the other dislocation changed, which may be lower.", "columns": ["x from the core's middle (Å)", "y", "the clean site's volume (% over the crystal's)", "nearest atoms", "binding (eV)"], "rows": [[-0.2, 1.8, 4.2, "2 Al + 3 Sb at 2.32–2.62 Å", 0.54], [3.6, 1.7, 0.8, "4 Al + 3 Sb at 2.45–2.98 Å", 0.51], [3.9, 1.6, 3.5, "3 Al + 3 Sb at 2.44–2.68 Å", 0.47], [1.3, -1.8, 0.6, "3 Al + 4 Sb at 2.38–2.89 Å", 0.41]]}, "structures_in_r²SCAN": {"about": "Of the main states. Atoms are given in Å from the guest, with z along the line, and at the core y normal to {111}. The crystal's nearest neighbours are 2.68 Å apart. An interstitial's clean site is the six nearest atoms of the clean cell. A Löwdin charge depends on its basis, and suits only a comparison of the two places.", "clean_core": {"period_ang": 8.74, "in_8.74_ang_of_line": {"rings_of_3_4_5_or_7_atoms": {"5": 4, "7": 8}, "atoms_without_their_four_usual_neighbours": {"Sb bonded to 3 Al and 1 Sb": 4}}, "shortest_and_longest_bonds_ang": {"Al–Sb": [2.61, 2.79], "Sb–Sb": [2.9, 2.9]}, "least_and_greatest_bond_angle_deg": [95, 133]}, "at_the_core": {"ang_from_the_core's_middle": 2.9, "side": "the extra half-plane's (compressed)", "clean_site's_Voronoi_volume_percent_over_the_crystal's": 2.7, "electron's_potential_energy_at_the_clean_site_over_the_far_atoms'_eV": -0.49, "nearest_atoms": "1 Al + 3 Sb at 2.21–2.46 Å", "host_atoms_that_moved_over_0.3_bonds": 3, "Lowdin_charge_e": 0.42, "moment_added_to_the_cell_muB": 0.0, "charge_correction_eV": 0.23, "atoms": ["Ni 0.00 0.00 0.00", "Al 1.97 1.01 0.00", "Sb 0.42 -0.15 2.39", "Sb -2.43 -0.19 -0.03", "Sb 0.48 -0.19 -2.41", "Al 1.00 -2.76 2.16", "Al 1.03 -2.80 -2.29", "Al -2.59 -2.83 -0.07", "Sb 1.39 3.63 -0.07", "Al -3.37 0.94 -2.18", "Al -3.45 0.90 2.10", "Sb 2.26 -3.56 -0.06", "Sb 4.46 0.05 -0.06", "Sb -1.99 -0.22 -4.07", "Sb -1.41 -3.80 2.09", "Sb -1.39 -3.81 -2.22", "Sb -2.18 -0.20 4.11"]}, "in_the_perfect_crystal": {"nearest_atoms": "3 Al + 3 Sb at 2.51–2.61 Å", "host_atoms_that_moved_over_0.3_bonds": 0, "Lowdin_charge_e": 0.4, "moment_added_to_the_cell_muB": 0.0, "relaxation_volume_from_the_cell's_pressure_ang3": 1.8, "atoms": ["Ni 0.00 0.00 0.00", "Al -2.47 0.46 0.00", "Al 1.24 0.46 -2.14", "Al 1.24 0.46 2.14", "Sb -1.28 -0.51 2.22", "Sb -1.28 -0.51 -2.22", "Sb 2.56 -0.51 0.00", "Al 0.00 4.01 0.00", "Sb -2.52 3.14 0.00", "Sb 1.26 3.14 -2.19", "Sb 1.26 3.14 2.19", "Sb 0.00 -4.04 0.00", "Al -1.26 -3.18 -2.19", "Al -1.26 -3.18 2.19", "Al 2.53 -3.18 0.00"]}}, "run_times": ["r²SCAN relaxation of the host alone in the dipole's cell, with a search for lower electronic states, in our DFT code (576 atoms): 659 s on 32 vCPUs (AMD EPYC).", "a search of a defect's sites and shapes, with the learned potential PET-OMat, 2 runs (576 atoms): 169 to 381 s each on 16 vCPUs (AMD EPYC, AMD EPYC 9755).", "r²SCAN relaxation of the defect in the dipole's cell, with a search for lower electronic states, in our DFT code, 36 runs (577 atoms): 65 to 222 s each on one H100.", "relaxations with a learned potential, and not DFT, 16 runs (577 atoms): 5 to 29 s each on one shared H100.", "r²SCAN relaxation of the host after the guest has left, in the dipole's cell, with a search for lower electronic states, in our DFT code, 6 runs (576 atoms): 49 to 60 s each on one H100.", "HSE06 single point of the defect in the dipole's cell, with a search for lower electronic states, in our DFT code, 5 runs (577 atoms): 97 to 168 s each on one H100.", "HSE06 single point of the host alone in the dipole's cell, with a search for lower electronic states, in our DFT code (576 atoms): 63 s on one H100.", "r²SCAN relaxation of carriers that the clean core traps, in the dipole's cell, with a search for lower electronic states, in our DFT code, 2 runs (576 atoms): 58 to 95 s each on one H100.", "HSE06 single point of carriers that the clean core traps, in the dipole's cell, with a search for lower electronic states, in our DFT code (576 atoms): 68 s on one H100.", "dielectric-dependent r²SCAN hybrid single point of the defect in the dipole's cell, with a search for lower electronic states, in our DFT code (577 atoms): 156 s on one H100.", "dielectric-dependent r²SCAN hybrid single point of the host alone in the dipole's cell, with a search for lower electronic states, in our DFT code (576 atoms): 90 s on one H100.", "r²SCAN relaxation of the host alone in the perfect supercell, with a search for lower electronic states, in our DFT code (576 atoms): 31 s on one H100.", "r²SCAN relaxation of the defect in the perfect supercell, with a search for lower electronic states, in our DFT code, 17 runs (577 atoms): 63 to 155 s each on one H100.", "HSE06 single point of the defect in the perfect supercell, with a search for lower electronic states, in our DFT code, 3 runs (577 atoms): 102 to 324 s each on one H100.", "HSE06 single point of the host alone in the perfect supercell, with a search for lower electronic states, in our DFT code (576 atoms): 67 s on one H100.", "dielectric-dependent r²SCAN hybrid single point of the defect in the perfect supercell, with a search for lower electronic states, in our DFT code (577 atoms): 118 s on one H100.", "dielectric-dependent r²SCAN hybrid single point of the host alone in the perfect supercell, with a search for lower electronic states, in our DFT code (576 atoms): 93 s on one H100."]}